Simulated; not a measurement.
{"formula": "NiPt2Se4", "space_group": "Fd-3m", "property": "plasma frequency and Fermi velocity", "method": {"name": "r²SCAN", "program": "The DFT code and BoltzTraP2 26.3.1", "known_error": "In our tests on 28 metals, its plasma frequencies missed the measured ones by 13% in the median and were mostly too high, most of all in the magnets Fe and FeSn, at 1.7 and 2.6 times the measured."}, "notes": ["BoltzTraP2 interpolated the bands from 84 irreducible k-points. The sums over the Fermi surface are at 300 K, without spin–orbit coupling. The plasma frequency is Drude's, unscreened. All electrons are taken to have one mean free path λ, which isn't calculated. Correlations that make electrons heavier are left out."], "caution": "Some of these results are doubtful; see the notes after them.", "structure": {"origin_choice": 2, "cell": {"a": 10.324}, "sites": [["Ni", "8a", 0.125, 0.125, 0.125], ["Pt", "16d", 0.5, 0.5, 0.5], ["Se", "32e", 0.2553, 0.2553, 0.2553]], "relaxed_in": "r²SCAN", "starting_structure": "a calculated one from the Alexandria database"}, "values": {"plasma_frequency_eV": 1.44, "rms_fermi_velocity_1e5_m_per_s": 2.48, "resistivity_times_mean_free_path_1e-16_ohm_m2": 66.3}, "ground_state": {"method": "r²SCAN", "program": "dft", "energy_above_hull_meV_per_atom": 36, "magnetic_order": "none"}, "notes_on_the_results": {"notes": ["On their own k-mesh, these sums have 0.25 states per eV and atom at the Fermi level.", "In this method it has few carriers, whose number rests on a slight overlap of the bands, so these figures are only rough."]}, "run_times": {"this_property": ["r²SCAN single point with band energies, 2 runs (14 atoms, 6×6×6 k-mesh): 13 s (bands at 20 k-points) and 24 s (bands at 35 k-points) on 4 vCPUs.", "r²SCAN single point with band energies, 3 runs (14 atoms, 6×6×6 k-mesh): from 9 s (bands at 84 k-points) to 35 s (bands at 320 k-points) on 16 vCPUs, summing to 58 s.", "BoltzTraP2, band interpolation and Boltzmann transport, 3 runs (14 atoms, 7 bands): from 3 s (20 irreducible k-points) to 3 s (84 irreducible k-points) on 4 vCPUs (Intel Xeon), summing to 9 s.", "Together these used 19 vCPU-minutes."]}}